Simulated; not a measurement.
{"series": "Wet etching by Br₂, as an oxidant, with 3 further water molecules: Ga(OH)₂(H₂O) bound to an element of group V", "what_changes": "the group that leaves", "about": "These values are gathered from the members' own records, and the series may have further members that aren't given here. A pair of members is compared in the methods that have both. The methods disagree on it if two put it in opposite orders, each by more than any stated margin, and it's otherwise too close to tell if one is within that margin. Signs are counted likewise. A percentage is null where the mean size is within the margin. Agreement between methods doesn't show that they're right.", "quantities": [{"quantity": "the free-energy barrier at 25 °C, in kJ/mol, as the largest rise from the separate reactants, their complex or an intermediate", "methods_and_checks": ["Each cluster is a free molecule, whose name gives the bond that breaks after a dash, or as atoms 1 and 2 of its SMILES, and one step's rate isn't a film's etch rate. The functionals' values are def2-TZVPD single points by PySCF 2.15.1, in SMD water unless another continuum is named, on B3LYP-D4's structures, which a learned potential proposed, and with B3LYP-D4's vibrations. Any CCSD(T) is Psi4 1.11's DLPNO, with MP2's correction to the basis limit and ωB97M-V's solvation. The separate reactants are the cluster alone, and the etchant with its waters, each at 1 mol/L but for water, which is pure. Every method's barrier is along the path whose top is the lowest found by ωB97M-V, though it may start from a minimum beside that path, and every method's highest free energy is on that same path, which needn't be the lowest by the other methods. These calculations missed their check against measurements. ωB97M-V's barriers are 13 kJ/mol (17%) off on average for molecules in water, and order 49 of 53 clearly different pairs rightly, but its differences are about as far off as the measured ones are large. Against films' etch rates it's 27 kJ/mol (30%) off for Si, Ge and their compounds, and 44 (54%) too low for metals' oxides. It orders only 24 of 35 clear pairs of films rightly, and wrongly makes nitride faster than silica in dilute HF, and Ge slower than Si in H₂O₂.", "A metal starts with at most four neighbours here, fewer than it has in many solids, and so may react far more easily than its film. Its levels include its uptake of water, which is taken to be fast, so they aren't like for like with a nonmetal's. It can take up only the case's own few waters, which it shares with any second metal, so it may still have too few.", "The products' complex is the lowest oxidised form that was found, which may lie further steps beyond the last saddle."], "members": [{"member": "Ga(OH)₂(H₂O)–PH₂", "note": "Oxidation in several steps. Its record lists a doubt.", "ωB97M-V": 10.1, "PBE0-D3(BJ)": 7.6, "r²SCAN-D4": 7.9, "LC-ωPBE-D3(BJ)": 9.6, "ωB97M-V in C-PCM": 8.1}, {"member": "Ga(OH)₂(H₂O)–AsH₂", "note": "Oxidation in several steps. Its record lists a doubt.", "ωB97M-V": 12.9, "PBE0-D3(BJ)": 23.1, "r²SCAN-D4": 14.5, "LC-ωPBE-D3(BJ)": 18.2, "ωB97M-V in C-PCM": 10.6}, {"member": "Ga(OH)₂(H₂O)–SbH₂", "note": "Oxidation in several steps. Its record lists a doubt.", "LC-ωPBE-D3(BJ)": 11.1, "ωB97M-V in C-PCM": 6.7}]}, {"quantity": "the path's highest free energy above the separate reactants at 25 °C, in kJ/mol", "methods_and_checks": ["Each cluster is a free molecule, whose name gives the bond that breaks after a dash, or as atoms 1 and 2 of its SMILES, and one step's rate isn't a film's etch rate. The functionals' values are def2-TZVPD single points by PySCF 2.15.1, in SMD water unless another continuum is named, on B3LYP-D4's structures, which a learned potential proposed, and with B3LYP-D4's vibrations. Any CCSD(T) is Psi4 1.11's DLPNO, with MP2's correction to the basis limit and ωB97M-V's solvation. The separate reactants are the cluster alone, and the etchant with its waters, each at 1 mol/L but for water, which is pure. Every method's barrier is along the path whose top is the lowest found by ωB97M-V, though it may start from a minimum beside that path, and every method's highest free energy is on that same path, which needn't be the lowest by the other methods. These calculations missed their check against measurements. ωB97M-V's barriers are 13 kJ/mol (17%) off on average for molecules in water, and order 49 of 53 clearly different pairs rightly, but its differences are about as far off as the measured ones are large. Against films' etch rates it's 27 kJ/mol (30%) off for Si, Ge and their compounds, and 44 (54%) too low for metals' oxides. It orders only 24 of 35 clear pairs of films rightly, and wrongly makes nitride faster than silica in dilute HF, and Ge slower than Si in H₂O₂.", "A metal starts with at most four neighbours here, fewer than it has in many solids, and so may react far more easily than its film. Its levels include its uptake of water, which is taken to be fast, so they aren't like for like with a nonmetal's. It can take up only the case's own few waters, which it shares with any second metal, so it may still have too few.", "The products' complex is the lowest oxidised form that was found, which may lie further steps beyond the last saddle."], "members": [{"member": "Ga(OH)₂(H₂O)–PH₂", "ωB97M-V": 10.1, "PBE0-D3(BJ)": 1.1, "r²SCAN-D4": -0.1, "LC-ωPBE-D3(BJ)": 7.9, "ωB97M-V in C-PCM": -0.5}, {"member": "Ga(OH)₂(H₂O)–AsH₂", "ωB97M-V": 12.9, "PBE0-D3(BJ)": 3.3, "r²SCAN-D4": 3.4, "LC-ωPBE-D3(BJ)": 10.6, "ωB97M-V in C-PCM": 3.9}, {"member": "Ga(OH)₂(H₂O)–SbH₂", "LC-ωPBE-D3(BJ)": 11.1, "ωB97M-V in C-PCM": 6.7}]}, {"quantity": "the free energy of the whole reaction with the neutral reagent, between separate molecules with no explicit water at 25 °C, in kJ/mol", "methods_and_checks": ["Each cluster is a free molecule, whose name gives the bond that breaks after a dash, or as atoms 1 and 2 of its SMILES, and one step's rate isn't a film's etch rate. The functionals' values are def2-TZVPD single points by PySCF 2.15.1, in SMD water unless another continuum is named, on B3LYP-D4's structures, which a learned potential proposed, and with B3LYP-D4's vibrations. Any CCSD(T) is Psi4 1.11's DLPNO, with MP2's correction to the basis limit and ωB97M-V's solvation. The separate reactants are the cluster alone, and the etchant with its waters, each at 1 mol/L but for water, which is pure.", "Against eight measured equilibria, ωB97M-V's net reactions are 28 kJ/mol (109%) too favourable for the four in which HF replaces a borate's OH, and 6 (47%) off on average for the rest."], "members": [{"member": "Ga(OH)₂(H₂O)–PH₂", "ωB97M-V": -206.9, "PBE0-D3(BJ)": -201.0, "r²SCAN-D4": -204.6, "LC-ωPBE-D3(BJ)": -206.8, "CCSD(T)": -200.7, "ωB97M-V in C-PCM": -205.3}, {"member": "Ga(OH)₂(H₂O)–AsH₂", "ωB97M-V": -220.2, "PBE0-D3(BJ)": -214.9, "r²SCAN-D4": -218.6, "LC-ωPBE-D3(BJ)": -220.4, "CCSD(T)": -214.7, "ωB97M-V in C-PCM": -210.1}, {"member": "Ga(OH)₂(H₂O)–SbH₂", "ωB97M-V": -259.1, "PBE0-D3(BJ)": -253.4, "r²SCAN-D4": -260.2, "LC-ωPBE-D3(BJ)": -262.5, "CCSD(T)": -254.2, "ωB97M-V in C-PCM": -247.5}], "agreement": {"margin": 4.0, "all methods": {"on_each_member's_sign": {"agree": 3, "disagree": 0}, "on_each_pair's_order": {"agree": 3, "disagree": 0}}, "PBE0-D3(BJ) against ωB97M-V": {"on_each_member's_sign": {"agree": 3, "disagree": 0}, "on_each_pair's_order": {"agree": 3, "disagree": 0}, "mean_difference": 5.63, "mean_absolute_difference_as_percent_of_the_mean_size": 2.5, "mean_absolute_difference_in_changes_between_members_as_percent_of_their_mean_size": 1.1}, "r²SCAN-D4 against ωB97M-V": {"on_each_member's_sign": {"agree": 3, "disagree": 0}, "on_each_pair's_order": {"agree": 3, "disagree": 0}, "mean_difference": 0.933, "mean_absolute_difference_as_percent_of_the_mean_size": 0.7, "mean_absolute_difference_in_changes_between_members_as_percent_of_their_mean_size": 6.5}, "LC-ωPBE-D3(BJ) against ωB97M-V": {"on_each_member's_sign": {"agree": 3, "disagree": 0}, "on_each_pair's_order": {"agree": 3, "disagree": 0}, "mean_difference": -1.17, "mean_absolute_difference_as_percent_of_the_mean_size": 0.5, "mean_absolute_difference_in_changes_between_members_as_percent_of_their_mean_size": 6.7}, "CCSD(T) against ωB97M-V": {"on_each_member's_sign": {"agree": 3, "disagree": 0}, "on_each_pair's_order": {"agree": 3, "disagree": 0}, "mean_difference": 5.53, "mean_absolute_difference_as_percent_of_the_mean_size": 2.4, "mean_absolute_difference_in_changes_between_members_as_percent_of_their_mean_size": 2.5}, "ωB97M-V in C-PCM against ωB97M-V": {"on_each_member's_sign": {"agree": 3, "disagree": 0}, "on_each_pair's_order": {"agree": 3, "disagree": 0}, "mean_difference": 7.77, "mean_absolute_difference_as_percent_of_the_mean_size": 3.4, "mean_absolute_difference_in_changes_between_members_as_percent_of_their_mean_size": 19.2}}}]}